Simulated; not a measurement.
{"formula": "Sn4SeBr6", "space_group": "Cm", "property": "electric field gradients and quadrupole couplings", "method": {"name": "r²SCAN+rVV10", "program": "dft", "known_error": "In our tests on 74 crystals, 83 quadrupole couplings of various elements lay typically 10% from the measured ones, and within 25% four times in five, though small ones can be far off."}, "notes": ["The gradients are for atoms at rest. Vzz is the tensor's principal value of largest size. A coupling is the size of eQVzz/h, for the isotope's tabulated quadrupole moment Q (Stone, IAEA, INDC(NDS)-0833, 2021). A site's number counts its element's sites in the structure's order.", "Spin–orbit coupling is left out, which can move the gradients at and beside Sn. In our tests it moved some heavy elements' by next to nothing, and Bi's in Bi₂Se₃ by over half.", "The remaining notes are on the crystal's structure and ground state.", "The gap of a halide in r²SCAN+rVV10 is typically 25 to 35% too narrow, by our tests."], "caution": "The crystal's structure or ground state is in some doubt; see the notes after the results.", "values": {"sites": {"Sn1": {"Vzz_1e21_V_per_m2": -7.64, "asymmetry": 0.37}, "Sn2": {"Vzz_1e21_V_per_m2": 16.8, "asymmetry": 0.6}, "Sn3": {"Vzz_1e21_V_per_m2": -6.48, "asymmetry": 0.49}, "Sn4": {"Vzz_1e21_V_per_m2": -19.1, "asymmetry": 0.03}, "Se": {"Vzz_1e21_V_per_m2": -30.3, "asymmetry": 0.24}, "Br1": {"Vzz_1e21_V_per_m2": 18.0, "asymmetry": 0.78, "Vzz_axis": "towards a neighbouring Sn", "isotope": "79Br", "quadrupole_coupling_size_MHz": 134, "highest_NQR_line_MHz": 73.5}, "Br2": {"Vzz_1e21_V_per_m2": -18.5, "asymmetry": 0.32, "Vzz_axis": "at 80° to its shortest bond (to Sn)", "isotope": "79Br", "quadrupole_coupling_size_MHz": 138, "highest_NQR_line_MHz": 70.3}, "Br3": {"Vzz_1e21_V_per_m2": -20.8, "asymmetry": 0.2, "Vzz_axis": "at 82° to its shortest bond (to Sn)", "isotope": "79Br", "quadrupole_coupling_size_MHz": 155, "highest_NQR_line_MHz": 78.0}, "Br4": {"Vzz_1e21_V_per_m2": -17.4, "asymmetry": 0.72, "Vzz_axis": "along b", "isotope": "79Br", "quadrupole_coupling_size_MHz": 130, "highest_NQR_line_MHz": 70.1}, "Br5": {"Vzz_1e21_V_per_m2": -20.8, "asymmetry": 0.26, "Vzz_axis": "at 90° to its shortest bond (to Sn)", "isotope": "79Br", "quadrupole_coupling_size_MHz": 156, "highest_NQR_line_MHz": 78.7}, "Br6": {"Vzz_1e21_V_per_m2": -20.5, "asymmetry": 0.26, "Vzz_axis": "at 90° to its shortest bond (to Sn)", "isotope": "79Br", "quadrupole_coupling_size_MHz": 153, "highest_NQR_line_MHz": 77.5}}}, "structure": {"cell": {"a": 18.775, "b": 4.18, "c": 10.081, "beta": 121.64}, "sites": [["Sn", "2a", 0, 0, 0], ["Sn", "2a", 0.2399, 0, 0.4705], ["Sn", "2a", 0.4818, 0, 0.4848], ["Sn", "2a", 0.7391, 0, 0.9054], ["Se", "2a", 0.7293, 0, 0.6299], ["Br", "2a", 0.0494, 0, 0.3122], ["Br", "2a", 0.1036, 0, 0.7548], ["Br", "2a", 0.3711, 0, 1.0132], ["Br", "2a", 0.4239, 0, 0.6914], ["Br", "2a", 0.6221, 0, 0.0999], ["Br", "2a", 0.8589, 0, 0.3382]], "relaxed_in": "r²SCAN+rVV10", "starting_structure": "a calculated one from the Alexandria database"}, "ground_state": {"method": "r²SCAN+rVV10", "program": "dft", "energy_above_hull_meV_per_atom": 36, "magnetic_order": "none"}, "notes_on_the_results": {"notes": ["By Löwdin's projections, Br3's p orbital along the axis of Vzz holds 1.92 electrons, and the two across it 1.72 each on average; Br5's p orbital along the axis of Vzz holds 1.91 electrons, and the two across it 1.71 each on average; Br6's p orbital along the axis of Vzz holds 1.91 electrons, and the two across it 1.71 each on average. These counts move charge from anions to cations, so they compare only between sites with like neighbours, and to about 0.03 electron. In our tests such counts followed large changes of a gradient, but not always those of about 10%.", "The remaining notes are on the crystal's structure and ground state.", "The crystal's relaxation moved far from the starting structure."]}, "run_times": {"this_property": ["r²SCAN+rVV10 single point with electric field gradients (11 atoms, 120 k-points): 23 s on 16 vCPUs (Intel Xeon).", "r²SCAN+rVV10 single point (11 atoms, 120 k-points): 24 s on 16 vCPUs (Intel Xeon).", "Together these used 13 vCPU-minutes."]}}